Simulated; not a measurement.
{"formula": "Ca3HfZr2N6", "space_group": "C2/m", "property": "surface energy and band edges", "of": {"face": "(5 1 2)", "termination": "CaZrN2 (out of Ca3HfZr2N6), with Ca2HfZrN4 (out of Ca3HfZr2N6) at 1.65 Å and Ca3HfZr2N6 at 3.30 Å beneath it as cut"}, "method": {"name": "r²SCAN on a slab, with HSE06 for the band edges that are marked so", "program": "dft", "known_error": "In our tests on ten faces, ionisation energies were on average 0.4 eV off in HSE06 and 0.8 in r²SCAN, and up to 1.1 and 1.7 too low (MgO), and seven faces' affinities 0.3 and 0.4 eV off on average, and up to 0.9 and 1.2; the surface energy is untested."}, "notes": ["The cut isn't flat, but goes round some atoms.", "The cut breaks 12.5 Ca–N (2.48 to 2.50 Å), 10.4 Zr–N (2.25 to 2.26 Å) and 2.1 Hf–N (2.24 Å) bonds per nm², for the two new faces together.", "The slab is bare and stoichiometric. A learned potential (PET-OMat) chose its cut and starting positions, from which r²SCAN relaxed it, with its middle held. A reconstruction may have been missed.", "The values leave out spin–orbit coupling."], "values": {"surface_energy_J_per_m2": 1.57, "ionisation_energy_eV": 3.53, "electron_affinity_eV": 2.69, "ionisation_energy_hse06_eV": 3.88, "electron_affinity_hse06_eV": 2.47, "gap_at_face_eV": 0.83, "tensile_surface_stress_averaged_over_directions_N_per_m": 0.7, "outer_atoms_move_out_from_slab_middle_A": {"N": -0.2, "Zr": -0.31, "Ca": -0.03}}, "structure": {"cell": {"a": 14.691, "b": 3.3, "c": 6.767, "beta": 105.31}, "sites": [["Ca", "2a", 0, 0, 0], ["Ca", "4i", 0.3335, 0, 0.6664], ["Hf", "2c", 0, 0, 0.5], ["Zr", "4i", 0.3337, 0, 0.1672], ["N", "4i", 0.1578, 0, 0.6016], ["N", "4i", 0.1744, 0, 0.0638], ["N", "4i", 0.4927, 0, 0.2718]], "relaxed_in": "r²SCAN", "starting_structure": "a calculated one from the Alexandria database", "slab": {"atoms": 132, "thickness_A": 18.1, "surface_cell": {"a": 9.45, "b": 11.05, "gamma": 66.7}}}, "ground_state": {"method": "r²SCAN", "program": "dft", "energy_above_hull_meV_per_atom": 1, "magnetic_order": "none"}, "notes_on_the_results": {"notes": ["The remaining notes are on the crystal's structure and ground state.", "At its size, the gap in r²SCAN is typically 20 to 40% too narrow, by our tests, and can be under half the real one."]}, "run_times": {"this_property": ["The learned potential PET-OMat, first guess at the structure, which DFT may not use (12 atoms): 8 s on 4 vCPUs (Intel Xeon).", "The learned potential PET-OMat, screening and relaxations of candidate slabs, 3 runs (at most 128 atoms): from 49 s (1 face) to 5.6 min (16 faces) on 16 vCPUs (AMD EPYC), summing to 7.7 min.", "r²SCAN relaxation in a fixed cell, 6 runs (cell with vacuum): from 21 s (24 atoms, 28 k-points, 5 steps) to 73 s (132 atoms, 6 k-points, 5 steps) on 16 vCPUs, summing to 4.0 min.", "r²SCAN single point, 8 runs (cell with vacuum): from 9 s (24 atoms, 45 k-points) to 1.8 min (96 atoms, 12 k-points) on 16 vCPUs, summing to 6.9 min.", "r²SCAN single point, 4 runs: from 22 s (24 atoms, 15 k-points, cell with vacuum) to 38 s (12 atoms, 225 k-points) on 4 vCPUs (Intel Xeon), summing to 2.2 min.", "r²SCAN single point with band energies, 3 runs (cell with vacuum): from 29 s (36 atoms, 45 k-points, bands at 28 k-points) to 6.4 min (132 atoms, 9 k-points, bands at 14 k-points) on 16 vCPUs, summing to 8.3 min.", "r²SCAN single point with band energies, 2 runs (12 atoms, bands at 1 k-point): 7 s (96 k-points) and 24 s (135 k-points) on 4 vCPUs.", "HSE06 single point with band energies (12 atoms, 96 k-points, bands at 2 k-points): 28 s on 16 vCPUs (AMD EPYC).", "HSE06 single point, 3 runs (cell with vacuum): from 56 s (24 atoms, 15 k-points) to 4.3 min (84 atoms, 4 k-points) on 16 vCPUs (Intel Xeon), summing to 8.7 min.", "Together these used 9.8 vCPU-hours.", "These runs were for 3 cuts of its faces together."]}}